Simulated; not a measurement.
{"formula": "La2SnTe", "space_group": "C2/c", "property": "electric field gradients and quadrupole couplings", "method": {"name": "r²SCAN+rVV10", "program": "dft", "known_error": "In our tests on 74 crystals, 83 quadrupole couplings of various elements lay typically 10% from the measured ones, and within 25% four times in five, though small ones can be far off."}, "notes": ["The gradients are for atoms at rest. Vzz is the tensor's principal value of largest size. A coupling is the size of eQVzz/h, for the isotope's tabulated quadrupole moment Q (Stone, IAEA, INDC(NDS)-0833, 2021). A site's number counts its element's sites in the structure's order.", "Spin–orbit coupling is left out, which can move the gradients at and beside Sn and Te. In our tests it moved some heavy elements' by next to nothing, and Bi's in Bi₂Se₃ by over half."], "caution": "Some of these results are doubtful; see the notes after them.", "values": {"sites": {"La1": {"Vzz_1e21_V_per_m2": 0.28, "asymmetry": 0.94, "Vzz_axis": "at 36° to its shortest bond (to Sn)", "isotope": "139La", "quadrupole_coupling_size_MHz": 1.38, "highest_NQR_line_MHz": 0.269}, "La2": {"Vzz_1e21_V_per_m2": -6.59, "asymmetry": 0.94, "Vzz_axis": "towards a neighbouring Sn", "isotope": "139La", "quadrupole_coupling_size_MHz": 32.8, "highest_NQR_line_MHz": 6.36}, "Sn1": {"Vzz_1e21_V_per_m2": -1.86, "asymmetry": 0.25}, "Sn2": {"Vzz_1e21_V_per_m2": -1.68, "asymmetry": 0.41}, "Te1": {"Vzz_1e21_V_per_m2": 2.67, "asymmetry": 0.82}, "Te2": {"Vzz_1e21_V_per_m2": 1.51, "asymmetry": 0.8}}}, "structure": {"cell": {"a": 9.249, "b": 18.436, "c": 8.001, "beta": 125.08}, "sites": [["La", "8f", 0.2379, 0.0626, 0.2427], ["La", "8f", 0.2465, 0.1877, 0.743], ["Sn", "4e", 0, 0.1898, 0.25], ["Sn", "4e", 0, 0.935, 0.25], ["Te", "4e", 0, 0.4395, 0.25], ["Te", "4e", 0, 0.6854, 0.25]], "relaxed_in": "r²SCAN+rVV10", "starting_structure": "a calculated one from the Alexandria database"}, "ground_state": {"method": "r²SCAN+rVV10", "program": "dft", "energy_above_hull_meV_per_atom": 11, "magnetic_order": "none"}, "notes_on_the_results": {"notes": ["At La1, a coarser mesh of k-points changes the gradient by 14%.", "At Sn1, Sn2, Te1 and Te2, a coarser mesh of k-points may change the gradient by up to a quarter, or by 0.04 × 10²¹ V/m² where it is small.", "Where the asymmetry is near 1, Vzz's sign and axis say little."]}, "run_times": {"this_property": ["r²SCAN+rVV10 single point with electric field gradients, 2 runs (16 atoms): 28 s (162 k-points) and 41 s (384 k-points) on 16 vCPUs (AMD EPYC)."]}}